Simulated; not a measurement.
{"material": "amorphous SiO₂/largely crystalline HfO₂ with an oxide layer of 75% B and 25% In", "family": "dipole layers between amorphous silica and largely crystalline hafnia", "design": {"dopant": "B", "codopant": "In", "share": 25}, "added_cations_1e14_per_cm2": {"B": 5.44, "In": 1.81}, "method": "Learned potentials made this structure. NEP89 quenched the two films, and PET-MAD relaxed them, and then, with every mass set to 25 u, melted the middle of the stack at 5000 K, held it at 3200 K for 4.5 ps, cooled it to 1400 K in 9 ps and then to 100 K, and relaxed it. r²SCAN at 500 eV (PAW, Γ point, dipole correction) then relaxed it for up to 12 steps, towards 0.12 eV/Å. Atoms tagged 0 stayed where the potentials put them, and those tagged 2 moved as one body. The undoped stacks' and crystalline oxides' values were calculated beforehand in the DFT code, with the same PAW files. A threshold shift is the vacuum step of a blank, which is the same stack with a layer of HfO₂, less this stack's.", "check_against_measurements": "This method missed its check: for six elements, differences between mean shifts were 0.32 V off, where 0.25 was allowed and predicting no change gives 0.44. That supports a large change's direction, and not its size. The other quantities are unchecked. No measured shift was compared for B. No measured shift was compared for In.", "limits": "There is no silicon channel, gate metal or fixed charge, and the layer was put at the interface by hand. The potentials have no explicit long-range electrostatics. PET-MAD's energies favour large dipoles more than r²SCAN's do, so it probably exaggerates differences between layers. The slab's free faces can set its gap. The melt's height is fixed by an assumed volume for each oxide, which the added thickness mostly repeats.", "note": "This is one small glass. Its step scatters from glass to glass by 0.6 to 1.2 V, depending on the layer, so only the mean of many is a prediction. A state's shares are as the DFT code divides it among the atoms, and another division would give other shares.", "zero_of_the_shifts": "The blank only adds HfO₂ to HfO₂, which should shift nothing, yet its vacuum step lies 0.26 ± 0.05 V from that of the stack with no layer, for an unknown cause. So the zero of these shifts is unsure by about that much, and those from the blank were mostly more negative than the measured ones. This layer's mean shift is negative from the blank and positive from the stack with no layer, so the calculation doesn't show which way it moves a threshold.", "threshold_shift_of_all_cells_V": {"mean": -0.153, "standard_error": 0.076, "cells": 126, "mean_from_the_stack_with_no_layer": 0.111}, "r2SCAN": {"vacuum_step_hafnia_less_silica_eV": -2.006, "slab_gap_eV": 3.806, "highest_filled_state_shares": {"Si": 0.03, "O": 0.96, "Hf": 0.01, "B": 0.0, "In": 0.0}, "lowest_empty_state_shares": {"Si": 0.0, "O": 0.46, "Hf": 0.26, "B": 0.02, "In": 0.26}, "threshold_shift_V": 0.094, "largest_force_left_eV_per_angstrom": 0.103, "dopants": {"B": {"effective_coordination_number": 2.96, "oxygen_bond_angstrom": 1.375, "share_of_its_oxygens_on_Si": 0.47, "share_of_its_oxygens_on_Hf": 0.41}, "In": {"effective_coordination_number": 5.54, "oxygen_bond_angstrom": 2.184, "share_of_its_oxygens_on_Si": 0.0, "share_of_its_oxygens_on_Hf": 0.92}}, "Si_O_Si_bridges": 41, "oxygens_on_one_Si": 14, "O_O_bonds": 0}, "structure_from_the_learned_potentials": {"cell_angstrom": [10.5, 10.5, 29.0], "elements": "Si Si O O O O Si Si O Si Si Si O O Si O O O O O Si Si Si O Si Si O O Si Si O Si O O O O O Si Si O O O O O O O O O O O Si O Si O O O Si O O O Si O O O O O O O O Si Si O O O O O O O O Hf Hf O Hf Hf O O Hf O O Hf Hf O O O Hf O O O O O O O Hf O O Hf Hf Hf Hf O O Hf Hf O O O Hf Hf O O O O O O Hf O O Hf Hf O O O O Hf O O Hf O O O Hf O Hf O O O O O O B B In O O O In O B O B O B B O", "tags": "01010001011101111101010101100000111011110001101110110101101000011001101012222211222222211221121212121111111222211221222111212212121221111122111111111111111111111111", "positions_angstrom": [[0.085, 1.847, 6.424], [0.721, 7.713, 9.118], [5.733, 1.923, 9.086], [2.095, 4.673, 10.485], [9.48, 2.924, 5.792], [9.494, 8.159, 6.364], [8.336, 3.964, 6.419], [0.524, 0.202, 15.088], [6.788, 7.422, 6.134], [3.09, 3.715, 11.347], [6.843, 1.349, 10.076], [5.408, 4.709, 13.385], [6.843, 3.628, 5.845], [3.393, 8.454, 14.045], [3.318, 9.025, 12.535], [0.308, 5.962, 11.522], [6.529, 5.69, 12.765], [6.311, 10.335, 10.19], [8.656, 5.58, 6.315], [8.87, 4.844, 13.495], [0.212, 9.227, 6.715], [0.535, 5.037, 10.188], [4.4, 2.756, 8.691], [6.22, 1.034, 13.862], [8.275, 7.118, 6.795], [8.443, 7.361, 10.045], [2.177, 8.067, 11.746], [4.267, 8.167, 5.352], [3.259, 9.254, 6.102], [3.869, 7.798, 8.471], [1.657, 8.867, 5.991], [5.261, 3.991, 6.106], [6.89, 2.02, 11.559], [7.257, 8.156, 10.812], [10.188, 9.964, 13.895], [4.216, 2.88, 5.481], [3.365, 7.697, 17.946], [1.707, 1.222, 12.723], [8.131, 5.963, 12.596], [3.769, 2.966, 10.113], [1.594, 2.156, 5.874], [10.28, 0.24, 6.228], [2.362, 7.375, 8.899], [4.926, 8.028, 9.641], [5.766, 9.515, 19.638], [8.092, 7.309, 8.416], [8.366, 1.573, 9.509], [0.538, 4.462, 17.888], [8.374, 5.991, 10.958], [3.715, 9.208, 7.673], [7.534, 1.342, 12.899], [4.837, 8.964, 11.95], [5.203, 6.975, 6.031], [4.332, 4.278, 12.238], [8.313, 3.641, 8.0], [2.792, 0.055, 12.421], [5.83, 8.888, 10.665], [0.012, 2.103, 8.025], [0.324, 6.083, 8.926], [4.516, 6.73, 7.471], [3.172, 1.799, 6.152], [5.078, 5.465, 5.406], [3.427, 1.845, 7.762], [2.225, 2.65, 12.203], [10.093, 3.732, 9.97], [3.462, 0.288, 5.595], [4.916, 3.97, 7.718], [6.121, 3.38, 14.061], [9.59, 7.629, 15.536], [9.313, 2.744, 8.893], [1.309, 6.829, 12.417], [0.502, 9.185, 8.333], [6.958, 0.855, 18.707], [4.286, 4.265, 21.835], [1.81, 2.509, 23.593], [4.618, 6.014, 23.647], [9.868, 2.507, 23.647], [1.81, 6.012, 23.593], [9.919, 0.797, 16.094], [8.686, 3.659, 15.052], [3.176, 9.511, 22.12], [7.058, 9.513, 23.591], [5.764, 7.76, 23.221], [0.512, 4.257, 23.222], [4.286, 0.762, 21.836], [1.758, 7.762, 21.634], [0.511, 7.758, 23.221], [1.554, 9.794, 15.927], [8.504, 3.809, 18.993], [0.514, 0.758, 23.222], [8.426, 9.51, 22.12], [0.571, 7.785, 17.535], [6.052, 4.721, 18.583], [9.538, 0.759, 21.835], [1.504, 1.279, 19.473], [7.009, 7.758, 21.634], [3.728, 5.959, 19.938], [1.81, 9.51, 23.593], [0.133, 2.504, 19.986], [7.06, 6.013, 23.594], [3.256, 4.257, 17.887], [3.204, 0.544, 18.023], [2.17, 5.905, 18.042], [8.815, 6.071, 19.977], [3.2, 2.329, 20.011], [7.662, 5.825, 18.25], [10.243, 4.45, 19.782], [3.175, 6.014, 22.12], [5.761, 0.76, 23.222], [4.618, 9.51, 23.647], [7.056, 2.51, 23.592], [2.156, 9.319, 17.713], [3.15, 6.591, 14.662], [9.869, 6.008, 23.645], [1.758, 4.261, 21.637], [1.359, 2.291, 17.423], [8.425, 2.508, 22.121], [8.426, 6.009, 22.119], [4.616, 2.514, 23.648], [3.343, 9.441, 20.013], [0.918, 6.16, 19.664], [7.811, 4.724, 16.584], [9.536, 4.256, 21.836], [8.78, 7.58, 17.723], [3.176, 2.513, 22.12], [7.008, 0.76, 21.635], [5.785, 2.593, 20.161], [5.761, 4.262, 23.223], [7.024, 2.762, 18.122], [7.006, 4.262, 21.637], [7.947, 2.006, 16.451], [1.758, 0.763, 21.635], [9.537, 7.76, 21.833], [4.607, 7.855, 19.592], [4.724, 5.476, 14.632], [6.334, 7.426, 18.483], [4.965, 0.886, 19.515], [4.309, 2.024, 14.927], [4.287, 7.762, 21.833], [9.868, 9.508, 23.646], [7.444, 9.303, 18.472], [5.01, 2.365, 17.894], [4.48, 4.013, 19.498], [8.735, 9.301, 19.94], [0.259, 0.821, 12.041], [1.428, 1.338, 14.338], [9.952, 8.037, 10.182], [2.373, 5.815, 13.08], [0.001, 3.506, 15.812], [0.598, 3.391, 16.999], [9.735, 7.488, 14.173], [3.349, 2.322, 16.662], [8.466, 0.086, 12.381], [0.826, 9.925, 19.065], [0.518, 7.416, 13.706], [10.281, 7.919, 19.695], [2.026, 6.064, 16.121], [5.507, 2.117, 14.325], [8.65, 7.346, 13.344], [9.794, 0.126, 12.737], [8.598, 2.155, 13.773], [8.583, 0.749, 16.39], [9.861, 7.677, 16.847], [7.997, 10.082, 16.712]]}, "structure_after_r2SCAN": {"cell_angstrom": [10.5, 10.5, 29.0], "elements": "Si Si O O O O Si Si O Si Si Si O O Si O O O O O Si Si Si O Si Si O O Si Si O Si O O O O O Si Si O O O O O O O O O O O Si O Si O O O Si O O O Si O O O O O O O O Si Si O O O O O O O O Hf Hf O Hf Hf O O Hf O O Hf Hf O O O Hf O O O O O O O Hf O O Hf Hf Hf Hf O O Hf Hf O O O Hf Hf O O O O O O Hf O O Hf Hf O O O O Hf O O Hf O O O Hf O Hf O O O O O O B B In O O O In O B O B O B B O", "tags": "01010001011101111101010101100000111011110001101110110101101000011001101012222211222222211221121212121111111222211221222111212212121221111122111111111111111111111111", "positions_angstrom": [[0.085, 1.847, 6.424], [0.721, 7.714, 9.115], [5.733, 1.923, 9.086], [2.07, 4.657, 10.468], [9.48, 2.924, 5.792], [9.494, 8.159, 6.364], [8.336, 3.964, 6.419], [0.352, 0.221, 15.075], [6.788, 7.422, 6.134], [3.016, 3.661, 11.327], [6.84, 1.327, 10.052], [5.333, 4.682, 13.352], [6.843, 3.628, 5.845], [3.396, 8.475, 14.034], [3.287, 9.059, 12.528], [0.305, 5.966, 11.515], [6.424, 5.628, 12.634], [6.351, 10.295, 10.103], [8.656, 5.58, 6.315], [8.73, 4.775, 13.399], [0.212, 9.227, 6.715], [0.518, 5.045, 10.177], [4.4, 2.756, 8.691], [6.09, 0.998, 13.832], [8.275, 7.118, 6.795], [8.429, 7.362, 10.033], [2.147, 8.1, 11.747], [4.267, 8.167, 5.352], [3.259, 9.254, 6.102], [3.869, 7.798, 8.471], [1.657, 8.867, 5.991], [5.261, 3.991, 6.106], [6.8, 1.967, 11.547], [7.228, 8.118, 10.827], [10.037, 9.946, 13.899], [4.216, 2.88, 5.481], [3.174, 7.687, 17.832], [1.58, 1.203, 12.708], [8.031, 5.913, 12.498], [3.756, 2.944, 10.114], [1.594, 2.156, 5.874], [10.28, 0.24, 6.228], [2.362, 7.375, 8.899], [4.909, 8.012, 9.654], [5.474, 9.533, 19.51], [8.092, 7.309, 8.416], [8.369, 1.584, 9.531], [0.281, 4.48, 17.8], [8.348, 5.951, 10.881], [3.715, 9.208, 7.673], [7.418, 1.26, 12.874], [4.8, 9.061, 11.912], [5.203, 6.975, 6.031], [4.21, 4.204, 12.288], [8.313, 3.641, 8.0], [2.705, 0.069, 12.457], [5.82, 8.89, 10.649], [0.012, 2.103, 8.025], [0.318, 6.089, 8.916], [4.516, 6.73, 7.471], [3.172, 1.799, 6.152], [5.078, 5.465, 5.406], [3.427, 1.845, 7.762], [2.094, 2.615, 12.148], [10.078, 3.739, 9.971], [3.462, 0.288, 5.595], [4.916, 3.97, 7.718], [6.062, 3.358, 14.048], [9.404, 7.54, 15.456], [9.313, 2.744, 8.893], [1.272, 6.868, 12.417], [0.502, 9.185, 8.333], [6.678, 0.873, 18.575], [3.953, 4.274, 21.718], [1.476, 2.518, 23.475], [4.285, 6.023, 23.529], [9.535, 2.516, 23.53], [1.476, 6.021, 23.476], [9.728, 0.789, 16.076], [8.449, 3.625, 14.956], [2.842, 9.52, 22.002], [6.725, 9.522, 23.474], [5.43, 7.769, 23.104], [0.179, 4.266, 23.105], [3.953, 0.771, 21.718], [1.425, 7.771, 21.517], [0.178, 7.767, 23.104], [1.389, 9.825, 15.911], [8.245, 3.8, 18.893], [0.181, 0.766, 23.105], [8.093, 9.519, 22.002], [0.398, 7.766, 17.432], [5.798, 4.756, 18.513], [9.205, 0.768, 21.717], [1.2, 1.323, 19.34], [6.675, 7.767, 21.517], [3.428, 5.966, 19.832], [1.476, 9.518, 23.475], [-0.158, 2.521, 19.905], [6.727, 6.022, 23.477], [2.986, 4.26, 17.779], [2.991, 0.56, 17.941], [1.912, 5.922, 17.936], [8.51, 6.076, 19.87], [2.903, 2.349, 19.901], [7.393, 5.842, 18.118], [9.963, 4.47, 19.686], [2.842, 6.023, 22.003], [5.428, 0.769, 23.105], [4.284, 9.519, 23.529], [6.723, 2.518, 23.474], [1.956, 9.316, 17.7], [3.15, 6.625, 14.688], [9.536, 6.017, 23.527], [1.425, 4.27, 21.519], [1.111, 2.304, 17.35], [8.092, 2.516, 22.003], [8.093, 6.018, 22.002], [4.282, 2.523, 23.53], [3.023, 9.378, 19.879], [0.625, 6.186, 19.57], [7.537, 4.677, 16.495], [9.203, 4.265, 21.718], [8.6, 7.586, 17.648], [2.842, 2.522, 22.002], [6.675, 0.769, 21.518], [5.514, 2.61, 20.057], [5.428, 4.271, 23.106], [6.769, 2.793, 17.983], [6.673, 4.271, 21.519], [7.729, 1.986, 16.357], [1.425, 0.772, 21.518], [9.204, 7.768, 21.715], [4.367, 7.85, 19.494], [4.716, 5.491, 14.604], [6.09, 7.453, 18.343], [4.709, 0.922, 19.402], [4.187, 2.053, 14.864], [3.954, 7.771, 21.716], [9.535, 9.517, 23.529], [7.164, 9.334, 18.349], [4.747, 2.42, 17.797], [4.208, 4.03, 19.381], [8.425, 9.318, 19.836], [0.143, 0.764, 12.032], [1.271, 1.357, 14.324], [9.941, 8.027, 10.18], [2.355, 5.894, 13.11], [-0.244, 3.509, 15.733], [0.348, 3.401, 16.919], [9.614, 7.448, 14.094], [3.102, 2.298, 16.548], [8.343, 0.009, 12.345], [0.54, 9.956, 18.958], [0.402, 7.454, 13.652], [9.989, 7.944, 19.58], [1.885, 6.052, 16.013], [5.394, 2.096, 14.284], [8.546, 7.284, 13.252], [9.667, 0.08, 12.722], [8.487, 2.061, 13.75], [8.376, 0.739, 16.306], [9.68, 7.652, 16.759], [7.78, 10.068, 16.595]]}, "run_times": ["melt and quench of 2 cells with the learned potential PET-MAD, 64 runs (164 atoms): 2,029 to 5,369 s each on 4 vCPUs (AMD EPYC, Intel Xeon).", "r²SCAN relaxation, 127 runs (164 atoms): 110 to 740 s each on 16 vCPUs (AMD EPYC, Intel Xeon).", "HSE06 single point, 4 runs (164 atoms): 589 to 679 s each on 16 vCPUs (AMD EPYC)."]}